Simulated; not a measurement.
{"material": "amorphous Zr₀.₈Ba₀.₂O₁.₁N₀.₄₇ on GaN", "family": "amorphous insulators on GaN and silicon carbide", "design": {"channel": "GaN", "host": "Zr", "guest": "Ba", "share": 0.2, "nitrogen": 0.3}, "what": "one cell of amorphous Zr₀.₈Ba₀.₂O₁.₁N₀.₄₇", "formula": "Ba8Zr31N18O43", "method": "Quenched from the melt with the learned potential PET-MAD, which also gave the vibrations, and relaxed with its cell in r²SCAN (our DFT code). The gap with vibrations is from one snapshot, so its difference from the gap at rest is noisy. A gap is at Γ. It passes over one filled level for every 20 anions, and up to as many empty ones that are spread over fewer than ten atoms. The optical permittivity is from r²SCAN in VASP.", "check_against_measurements": {"summary": "Barriers for holes were compared with 18 photoemission values from three groups, mostly of simple oxides on GaN. A change of insulator within one group's values was 0.63 eV off, against 1.03 eV for predicting no change, but among the metal oxides alone it was hardly better than predicting no change. Barriers for electrons failed the same check (1.6 eV off, no better than no change), and oxynitrides, the interface's own dipole and the other properties are unchecked.", "properties": {"barrier for holes": {"bar": "missed, with an error in a change of 0.63 eV, where 0.5 was allowed and predicting no change gives 1.03", "least_change_taken_as_resolved": "0.65 eV"}}, "failed": {"barrier for electrons": "an error in a change of 1.63 eV, against a bar of 0.50 and 1.60 for predicting no change"}}, "known_limit": "Against 12 measured cases on GaN and SiC, ten of this method's conduction edges were within about 0.8 eV, as often high as low. MgO's was about 3 eV too low, and that of an oxide of Al and Ti 1.5 eV too high. So a change in the barrier for electrons between insulators was no better than predicting none.", "caveats": ["By our own rule, a cell is partly crystallised if its cations' strongest Bragg peak is over half a perfect crystal's. Glassy ones have 0.15 to 0.4 of it, and some lie between.", "The hybrid's gaps of these glasses can miss those of real films by about 2 eV either way. Silica's is 9.9 eV against a measured 8.9 (Afanas'ev and Stesmans, 2000), and MgO's barriers on GaN are 2.3 eV for holes and 0.1 for electrons, against a measured 1.2 and 2.8 (Supardan and colleagues, 2019)."], "quench_ps": 13.8, "partly_crystallised": false, "density_g_cm3": 5.197, "optical_permittivity_zz": 4.952, "gap_ev": {"r2scan": 3.032, "hse06": 3.825, "dielectric_dependent_pbe0": 4.191, "dielectric_dependent_pbe0_with_vibrations": 4.196}, "cations": {"Ba": {"anions_around": 6.375, "median_bond_angstrom": 2.772}, "Zr": {"anions_around": 5.516, "median_bond_angstrom": 2.119}}, "largest_force_left_ev_angstrom": 0.054, "structure_from_learned_potential": {"lattice_angstrom": [[11.564, 0.0, 0.0], [0.0, 11.564, 0.0], [0.0, 0.0, 11.564]], "sites_fractional": [["Ba", 0.8311, 0.6617, 0.1307], ["O", 0.9507, 0.0497, 0.7917], ["N", 0.1277, 0.2803, 0.9034], ["Zr", 0.1701, 0.8243, 0.6067], ["Zr", 0.304, 0.2441, 0.9675], ["Zr", 0.6971, 0.2323, 0.426], ["Zr", 0.1171, 0.296, 0.2543], ["Zr", 0.4308, 0.7295, 0.4635], ["O", 0.8751, 0.5559, 0.5841], ["N", 0.0969, 0.1287, 0.5664], ["N", 0.6964, 0.7239, 0.6964], ["Zr", 0.8784, 0.9813, 0.9311], ["N", 0.1588, 0.4374, 0.5852], ["O", 0.0592, 0.7087, 0.2382], ["N", 0.4529, 0.059, 0.2587], ["Zr", 0.7294, 0.7391, 0.8636], ["Zr", 0.8202, 0.2513, 0.1086], ["N", 0.106, 0.6667, 0.4865], ["Ba", 0.8103, 0.3914, 0.7222], ["Zr", 0.0161, 0.6793, 0.8824], ["O", 0.6802, 0.2152, 0.0018], ["O", 0.0384, 0.9751, 0.0119], ["Zr", 0.1592, 0.6305, 0.1259], ["O", 0.8523, 0.3423, 0.948], ["Zr", 0.9841, 0.7641, 0.3879], ["Ba", 0.5946, 0.4326, 0.0603], ["O", 0.6964, 0.1762, 0.7229], ["O", 0.4725, 0.4072, 0.2654], ["Zr", 0.8506, 0.4542, 0.3548], ["Ba", 0.8913, 0.023, 0.5723], ["Ba", 0.4687, 0.5657, 0.7511], ["O", 0.4434, 0.3951, 0.5984], ["Zr", 0.0354, 0.2904, 0.5307], ["O", 0.3361, 0.6398, 0.0865], ["Ba", 0.7043, 0.9215, 0.2989], ["Zr", 0.6053, 0.2424, 0.8432], ["O", 0.3092, 0.9491, 0.4229], ["Zr", 0.3492, 0.2528, 0.5541], ["O", 0.5789, 0.6674, 0.9306], ["N", 0.1846, 0.9609, 0.1895], ["Zr", 0.7436, 0.6674, 0.5411], ["N", 0.5064, 0.2439, 0.4239], ["O", 0.9954, 0.3003, 0.122], ["N", 0.2565, 0.236, 0.3894], ["O", 0.026, 0.5593, 0.0422], ["Zr", 0.1039, 0.1381, 0.77], ["Zr", 0.3851, 0.5598, 0.2431], ["O", 0.3265, 0.4048, 0.8723], ["O", 0.4468, 0.1753, 0.8557], ["N", 0.0258, 0.4037, 0.3781], ["O", 0.2458, 0.2478, 0.1419], ["O", 0.6676, 0.0635, 0.4717], ["Zr", 0.2077, 0.9268, 0.0116], ["O", 0.0157, 0.288, 0.7083], ["O", 0.8276, 0.81, 0.4828], ["Zr", 0.5191, 0.4387, 0.4459], ["Zr", 0.1816, 0.5181, 0.4201], ["O", 0.459, 0.9274, 0.8198], ["O", 0.8419, 0.6086, 0.887], ["O", 0.378, 0.8769, 0.0726], ["O", 0.5523, 0.6119, 0.1769], ["N", 0.3639, 0.5578, 0.4214], ["O", 0.6078, 0.4085, 0.8273], ["O", 0.8957, 0.8076, 0.9433], ["O", 0.5714, 0.6244, 0.5023], ["O", 0.0701, 0.902, 0.4741], ["Zr", 0.1877, 0.3899, 0.7669], ["O", 0.4516, 0.2534, 0.0789], ["Zr", 0.4011, 0.2361, 0.2511], ["Ba", 0.6207, 0.9508, 0.6771], ["O", 0.9202, 0.8894, 0.2664], ["Zr", 0.4989, 0.7344, 0.0704], ["N", 0.4154, 0.0931, 0.5981], ["Zr", 0.0095, 0.0119, 0.1865], ["O", 0.3932, 0.7501, 0.2876], ["N", 0.2133, 0.4962, 0.2346], ["O", 0.8581, 0.0751, 0.0862], ["Zr", 0.0094, 0.3962, 0.9654], ["O", 0.2575, 0.2261, 0.7115], ["O", 0.8617, 0.2508, 0.5069], ["Zr", 0.3539, 0.0423, 0.7649], ["O", 0.1968, 0.967, 0.7082], ["O", 0.5371, 0.8717, 0.4565], ["O", 0.8533, 0.6268, 0.3522], ["N", 0.0581, 0.5114, 0.8116], ["Zr", 0.0391, 0.5808, 0.6358], ["N", 0.6973, 0.4184, 0.4447], ["N", 0.0599, 0.74, 0.7187], ["Ba", 0.544, 0.0289, 0.0245], ["O", 0.7424, 0.2073, 0.2642], ["N", 0.0428, 0.1382, 0.3072], ["Zr", 0.4839, 0.0478, 0.4437], ["O", 0.6316, 0.8348, 0.1101], ["O", 0.1476, 0.7554, 0.9807], ["N", 0.2467, 0.0735, 0.9161], ["Zr", 0.3429, 0.9181, 0.2488], ["O", 0.8022, 0.428, 0.1897], ["O", 0.721, 0.9258, 0.8761], ["Zr", 0.1656, 0.0685, 0.4192], ["O", 0.3313, 0.7538, 0.602]]}, "structure_after_r2scan": {"lattice_angstrom": [[11.633, -0.192, -0.135], [-0.192, 11.499, 0.006], [-0.135, 0.006, 11.629]], "sites_fractional": [["Ba", 0.8415, 0.6639, 0.1282], ["O", 0.9521, 0.0454, 0.7869], ["N", 0.1291, 0.2786, 0.9002], ["Zr", 0.1742, 0.8242, 0.6051], ["Zr", 0.3034, 0.2479, 0.9692], ["Zr", 0.6981, 0.2322, 0.4254], ["Zr", 0.1203, 0.2977, 0.2552], ["Zr", 0.4295, 0.7248, 0.4662], ["O", 0.8759, 0.5545, 0.5835], ["N", 0.0908, 0.1261, 0.5656], ["N", 0.7, 0.7241, 0.6916], ["Zr", 0.8795, 0.9828, 0.9281], ["N", 0.1572, 0.4424, 0.5864], ["O", 0.0569, 0.7053, 0.2379], ["N", 0.4487, 0.0596, 0.2612], ["Zr", 0.7327, 0.7358, 0.8591], ["Zr", 0.8215, 0.2504, 0.1102], ["N", 0.1066, 0.6679, 0.4872], ["Ba", 0.8147, 0.3865, 0.7237], ["Zr", 0.0161, 0.6777, 0.8807], ["O", 0.6759, 0.224, 0.0117], ["O", 0.0393, 0.9814, 0.0097], ["Zr", 0.1587, 0.6329, 0.1276], ["O", 0.8598, 0.3298, 0.9432], ["Zr", 0.9847, 0.7628, 0.3851], ["Ba", 0.5923, 0.4364, 0.0661], ["O", 0.6937, 0.1746, 0.7333], ["O", 0.4714, 0.4099, 0.2655], ["Zr", 0.8541, 0.4527, 0.3514], ["Ba", 0.8884, 0.0143, 0.572], ["Ba", 0.4711, 0.56, 0.7514], ["O", 0.4542, 0.3948, 0.5975], ["Zr", 0.0329, 0.2872, 0.5305], ["O", 0.3328, 0.6392, 0.0867], ["Ba", 0.7056, 0.9244, 0.3015], ["Zr", 0.6067, 0.246, 0.8488], ["O", 0.3045, 0.953, 0.4233], ["Zr", 0.3547, 0.2528, 0.5557], ["O", 0.5817, 0.6705, 0.9324], ["N", 0.181, 0.9573, 0.1885], ["Zr", 0.7462, 0.664, 0.5391], ["N", 0.507, 0.2441, 0.4223], ["O", 0.9981, 0.301, 0.1229], ["N", 0.2576, 0.2345, 0.3914], ["O", 0.0272, 0.5597, 0.0378], ["Zr", 0.1061, 0.1338, 0.7646], ["Zr", 0.3813, 0.5588, 0.2435], ["O", 0.328, 0.4073, 0.8726], ["O", 0.4456, 0.184, 0.8598], ["N", 0.027, 0.401, 0.3777], ["O", 0.2448, 0.2533, 0.1417], ["O", 0.6636, 0.0645, 0.4755], ["Zr", 0.2053, 0.9293, 0.011], ["O", 0.0202, 0.2864, 0.7057], ["O", 0.8297, 0.8064, 0.4771], ["Zr", 0.5235, 0.4395, 0.4433], ["Zr", 0.1811, 0.5205, 0.4229], ["O", 0.4573, 0.9353, 0.8249], ["O", 0.8429, 0.6059, 0.8832], ["O", 0.3721, 0.878, 0.0758], ["O", 0.5448, 0.6181, 0.1773], ["N", 0.3641, 0.5516, 0.422], ["O", 0.6146, 0.4125, 0.8295], ["O", 0.8982, 0.8077, 0.9389], ["O", 0.5737, 0.6233, 0.4984], ["O", 0.0699, 0.9008, 0.4739], ["Zr", 0.1862, 0.3904, 0.7664], ["O", 0.45, 0.2531, 0.0841], ["Zr", 0.3998, 0.2352, 0.2529], ["Ba", 0.6147, 0.9503, 0.6813], ["O", 0.9186, 0.883, 0.2594], ["Zr", 0.4952, 0.7374, 0.0667], ["N", 0.4183, 0.0953, 0.6008], ["Zr", 0.0087, 0.0102, 0.1831], ["O", 0.3758, 0.7455, 0.2948], ["N", 0.2084, 0.4952, 0.2352], ["O", 0.8573, 0.0745, 0.0834], ["Zr", 0.0142, 0.3906, 0.9659], ["O", 0.2593, 0.2299, 0.707], ["O", 0.8604, 0.2493, 0.5104], ["Zr", 0.3556, 0.0494, 0.7661], ["O", 0.199, 0.9702, 0.705], ["O", 0.5317, 0.8718, 0.4515], ["O", 0.8557, 0.6244, 0.3486], ["N", 0.0591, 0.5096, 0.8102], ["Zr", 0.0408, 0.5807, 0.6357], ["N", 0.7005, 0.4186, 0.4402], ["N", 0.0668, 0.739, 0.7187], ["Ba", 0.5378, 0.0364, 0.0332], ["O", 0.7487, 0.2043, 0.2675], ["N", 0.0432, 0.1354, 0.3058], ["Zr", 0.4813, 0.0476, 0.4448], ["O", 0.6199, 0.8451, 0.1173], ["O", 0.1455, 0.7581, 0.9821], ["N", 0.2459, 0.0769, 0.913], ["Zr", 0.3368, 0.915, 0.2515], ["O", 0.8039, 0.4271, 0.1852], ["O", 0.723, 0.9207, 0.8739], ["Zr", 0.1621, 0.0683, 0.4209], ["O", 0.3342, 0.7539, 0.6027]]}, "run_times": ["r²SCAN and HSE06 on the channel's crystal in our DFT code (4 atoms): 11 s on 16 vCPUs (Intel Xeon).", "melt, quench and vibrations of the glass with PET-MAD, 6 runs (100 atoms): 878 to 2,036 s each on 4 vCPUs (AMD EPYC, Intel Xeon).", "r²SCAN relaxation of the glass in our DFT code, 6 runs (100 atoms): 251 to 513 s each on 16 vCPUs (AMD EPYC, Intel Xeon).", "levels of the glass in our DFT code, once with HSE06 and twice with dielectric-dependent PBE0, 6 runs (100 atoms): 338 to 525 s each on 16 vCPUs (AMD EPYC, Intel Xeon).", "melt and quench of the insulator on the channel with PET-MAD, 10 runs (281 atoms): 863 to 5,090 s each on 16 vCPUs (AMD EPYC, Intel Xeon).", "r²SCAN relaxation of the stack in our DFT code, 10 runs (371 atoms): 368 to 1,240 s each on 16 vCPUs (AMD EPYC, Intel Xeon)."]}